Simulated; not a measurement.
{"formula": "CH5FO4PSc", "space_group": "P2_12_12_1", "property": "refractive index and optical absorption", "method": {"name": "r²SCAN+rVV10 by independent particles, moved to HSE06's gap, without excitons, local fields, phonons or spin–orbit coupling", "program": "dft", "known_error": "In our tests on 54 crystals with direct gaps over 1.2 eV, it missed the refractive index measured below the gap by 3% on average, while Abbe numbers were about a quarter too high, and absorption near the edge was often only half the measured."}, "notes": ["The onsets share the error of HSE06's gap. In our tests on 19 crystals other than halides to which it gave over 6 eV, HSE06 missed the measured gap, mostly an edge of absorption, by 0.65 eV on average, and was usually too narrow.", "The remaining notes are on the crystal's structure and ground state.", "The gap in r²SCAN+rVV10 is typically 20 to 30% too narrow, by our tests."], "values": {"refractive_index_at_long_wavelengths": 1.59, "electronic_permittivity": 2.53, "refractive_index_at_589_nm": 1.6, "refractive_index_at_589_nm_by_polarisation": {"along a": 1.6, "along b": 1.6, "along c": 1.61}, "birefringence_at_long_wavelengths": 0.004, "birefringence_at_589_nm": 0.005, "abbe_number": 66, "onset_of_direct_absorption_at_1_per_μm_eV": 7.07, "onset_above_band_gap_eV": 0.05, "onset_of_direct_absorption_at_10_per_μm_eV": 7.41, "direct_absorption_at_589_nm_per_μm": 0, "efficiency_of_an_ideal_solar_cell_0.5_μm_thick_by_direct_absorption_percent": 0.0}, "structure": {"cell": {"a": 7.41, "b": 8.061, "c": 8.557}, "sites": [["Sc", "4a", 0.1358, 0.2427, 0.482], ["H", "4a", 0.0311, 0.0176, 0.2425], ["H", "4a", 0.0548, 0.1864, 0.9329], ["H", "4a", 0.1823, 0.3161, 0.0606], ["H", "4a", 0.2131, 0.7789, 0.3965], ["H", "4a", 0.2413, 0.0343, 0.2175], ["C", "4a", 0.1628, 0.2782, 0.9393], ["P", "4a", 0.1098, 0.4554, 0.8235], ["O", "4a", 0.0631, 0.0356, 0.611], ["O", "4a", 0.0733, 0.4036, 0.6549], ["O", "4a", 0.1383, 0.0752, 0.2789], ["O", "4a", 0.2293, 0.4243, 0.3329], ["F", "4a", 0.121, 0.7819, 0.0873]], "relaxed_in": "r²SCAN+rVV10", "starting_structure": "a measured one from the Crystallography Open Database"}, "ground_state": {"method": "r²SCAN+rVV10", "program": "dft", "energy_above_hull_meV_per_atom": 32, "magnetic_order": "none"}, "notes_on_the_results": {"notes": ["Every transition is moved up by 1.54 eV, which makes the least direct gap 7.02 eV, as in HSE06. That is also its band gap.", "The transition across r²SCAN+rVV10's least direct gap, at Γ, is weak: its Kane energy 2|p|²/m is 0.09 eV, as a mean over polarisations (0.00 along a, 0.00 along b and 0.28 along c). The first transition at that point whose mean Kane energy is 1 eV or more lies 0.90 eV higher.", "Some polarisation reaches 1 per μm at 7.03 eV, and at 7.16 eV all of them do, a spread of 0.13 eV. By axis, it is first reached at 7.16 eV along a, 7.10 eV along b and 7.03 eV along c.", "Up to 14 eV, the mean ε₂, smoothed, has peaks of 1.7 at 8.2 eV and 2.8 at 12.1 eV."]}, "run_times": {"this_property": ["HSE06 single point with band energies (52 atoms, 3×3×3 k-mesh, bands at 7 k-points): 99 s on 16 vCPUs (AMD EPYC).", "r²SCAN+rVV10 single point with independent-particle optics, 2 runs (52 atoms, 36 k-points): 37 s (1 k-point for the optics, 104 empty bands) and 4.5 min (145 empty bands) on 16 vCPUs (AMD EPYC).", "Together these used 1.8 vCPU-hours."]}}